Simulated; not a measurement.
{"step": "CoCp(CO)* → Co(Cp)* + CO*", "abbreviations": {"Cp": "cyclopentadienyl, C5H5"}, "face": "Co(0001)", "about": "Part of a network of reactions for the thermal atomic layer deposition of Co on itself. The slab was cut from the crystal at rev-vdW-DF2's lattice (a = 2.478, c = 4.003 Å), and is 6.0 Å thick, with its lowest 50% of atoms held. It's a magnet in rev-vdW-DF2, with up to 1.7 μB on an atom, and the learned potentials that proposed its structures take no spin. In rev-vdW-DF2's tests of this slab with Cl, CO and an adatom, a finer k-mesh than the energies' moved an energy of adsorption by up to 0.02 eV (1.2%), a wider cell (where the site was the same) by 0.01 eV (0.7%), and more held layers by 0.02 eV (0.9%), where the percentages are of those energies' mean size. r²SCAN+rVV10 makes the clean slab a stronger magnet than rev-vdW-DF2 does (1.80 μB an atom against 1.67), and can stand apart on it: counted from CH₄ and H₂, it puts a C atom 0.67 eV higher, against at most 0.13 on the pure metals without spin.", "method": "Plane-wave PAW DFT in our DFT code. rev-vdW-DF2 made the structures and vibrations, from starts that learned potentials proposed, and r²SCAN+rVV10, optB88-vdW and RPBE are single points on those structures. optB88-vdW is close kin to rev-vdW-DF2, so their agreement shows little, and RPBE has no dispersion, so it binds large fragments too weakly. A star marks what is adsorbed. Each fragment is alone in its cell on a clean face, where a film that grows is crowded and rough. Energies are electronic, with no zero-point energy unless they say so. The slab is Co64, with its lowest 32 atoms held, in a cell of 0.85 nm² by 22.5 Å, with a dipole correction. Its k-mesh is 2×2 shifted for structures and 3×3 shifted for energies, which are extrapolated from a Gaussian smearing of 0.2 eV. Each energy had a search for lower electronic states. rev-vdW-DF2's also tested for a magnet, and the other methods have spin only where it found one. Wavenumbers are with the slab held still, so by the reduced mass the stretch of a bond to one of its atoms is too low, by up to about half where that atom is much the lighter. Reactants and products are each at their lowest found, and apart, from runs that aren't among those timed here. Atoms count as bonded within 1.22 times the sum of their covalent radii plus 0.1 Å, and hollows of different stacking aren't told apart.", "search": "The learned potential PET-MAD began 18 scans and 40 guesses with the bonds half made, and refined the lowest, which it also tried at 24 other places. Another learned potential climbed from 32 copies of the lowest tops. A second search began from a low pose of CoCp(CO)* that DFT had relaxed. DFT tried 7 of the lowest paths, and a lower one may exist. Moves between sites and conformers are taken to be faster than the step. One calculator jumped between all these structures, which is the likely cause of any warning on its trajectory's energy.", "known_errors": ["Against 15 barriers of small molecules on Ru, Rh, Ir and NiAl, derived from measurements (three are those of functionals that match molecular beams, one of them RPBE), the mean absolute error was 0.41 eV (46% of the mean size) in rev-vdW-DF2, 0.50 (55%) in r²SCAN+rVV10, 0.35 (39%) in optB88-vdW and 0.16 (18%) in RPBE. On average rev-vdW-DF2 put the 7 from the gas 0.56 eV (77%) too low, the 5 splittings on the surface 0.29 eV (31%) too low and the 3 recombinations 0.28 eV (22%) too high. In rev-vdW-DF2, 29 differences between them of over 0.2 eV (0.87 on average) were 58% off, and 86% had the right sign. So rev-vdW-DF2 missed our pass mark (0.2 eV and 25%, with differences under 50% off and 85% right in sign). RPBE met it. Trends between faces are barely tested. No measured case had a halogen, a precursor or a large ligand, or was on Mo or a silicide.", "In all 26 whole reactions that were checked against tabulated enthalpies (of metal halides, carbonyls and RuO₄), all four methods put the way from the gaseous precursor to the film too far uphill, by a mean 1.6 to 1.9 eV a molecule (47% to 57% of the mean size). Their spread doesn't show this error, and how it's shared among the steps is unknown.", "A random 162 steps were searched again on PET-MAD alone, about three times as hard and from another seed. In rev-vdW-DF2 its top was over 0.1 eV lower (about 14% of a typical barrier) in 24, and that much higher in 11. Only 10 of the lower ones were converged saddles that lead to the products, and those were at most 0.5 eV lower.", "As a test of the program alone, VASP made r²SCAN+rVV10 single points on the same structures for 1099 steps of smaller fragments without spin. Its barriers differed from our DFT code's by a mean 0.004 eV (0.6% of their mean size), and by at most 0.03."], "outcome": "The top is a saddle that was converged on DFT's forces, with a negative curvature along its mode. DFT relaxations from its two sides gave the structures before and after it. Those could stop at 0.05 eV/Å, so either may be a shelf and no true minimum.", "top_above_the_reactants_eV": {"rev-vdW-DF2": 0.35, "r²SCAN+rVV10": 0.41, "optB88-vdW": 0.29, "RPBE": 0.27, "range": "0.14 eV, 42% of their mean size (0.12 eV without RPBE)"}, "reaction_energy_eV": {"rev-vdW-DF2": 0.2, "r²SCAN+rVV10": 0.2, "optB88-vdW": 0.16, "RPBE": 0.03, "range": "0.17 eV, 115% of their mean size (0.04 eV without RPBE)", "signs": "too near zero to tell"}, "rates": {"about": "By transition-state theory, at kT/h over the highest in free energy of the top and the two sides, with no tunnelling, diffusion or count of equivalent paths. Where two fragments meet, a constant is per site, and is to be multiplied by both coverages. The adsorbate's atoms vibrate harmonically on a rigid slab, with imaginary modes and those under 50 cm⁻¹ raised to that, which understates the entropy of what is loosely bound.", "°C": [200, 300, 400], "forward": {"rev-vdW-DF2_zero_point_change_to_the_top_eV": 0.0, "rev-vdW-DF2_prefactor_over_the_top_at_300_°C_per_s": "8.5e+12", "log10_rate_constant_per_s": {"rev-vdW-DF2": [9.2, 9.9, 10.4], "r²SCAN+rVV10": [8.5, 9.3, 9.9], "optB88-vdW": [9.8, 10.4, 10.8], "RPBE": [10.1, 10.6, 11.0], "range": [1.6, 1.3, 1.1], "range_without_RPBE": [1.3, 1.1, 0.9]}}, "backward": {"rev-vdW-DF2_zero_point_change_to_the_top_eV": 0.03, "rev-vdW-DF2_prefactor_over_the_top_at_300_°C_per_s": "9.3e+11", "log10_rate_constant_per_s": {"rev-vdW-DF2": [10.1, 10.4, 10.6], "r²SCAN+rVV10": [9.4, 9.8, 10.1], "optB88-vdW": [10.2, 10.5, 10.7], "RPBE": [9.1, 9.6, 9.9], "range": [1.1, 0.9, 0.8], "range_without_RPBE": [0.8, 0.7, 0.6]}}}, "in_rev-vdW-DF2": {"apart": {"CoCp(CO)*": "Co to 3 Co; C to 3 Co; O to 1 Co", "Co(Cp)*": "Co to 3 Co", "CO*": "C to 3 Co"}, "along_the_path": {"before": {"eV_against_the_top_on_the_structures_mesh": -0.16, "parting_Co1–C12_Å": 1.89, "bonded": "Co to 3 Co; C to 1 Co"}, "top": {"eV_against_the_top_on_the_structures_mesh": 0.0, "parting_Co1–C12_Å": 2.51, "bonded": "Co to 3 Co; C to 1 Co"}, "after": {"eV_against_the_top_on_the_structures_mesh": -0.19, "parting_Co1–C12_Å": 3.77, "bonded": "Co to 4 Co; C to 3 Co"}}, "at_the_top": {"bonds_to_the_slab_Å": {"Co1–Co(s)": [2.29, 2.29, 2.49], "C12–Co(s)": [1.74]}, "own_bonds_Å": {"Co1–C2": 2.09, "Co1–C4": 2.09, "C2–C4": 1.44, "Co1–C6": 2.08, "C4–C6": 1.42, "Co1–C8": 2.07, "C6–C8": 1.44, "Co1–C10": 2.08, "C2–C10": 1.42, "C8–C10": 1.44, "C12–O13": 1.18}, "bader_charge_e": -0.19, "bader_charges_e": {"Co1": 0.35, "C2": -0.09, "C4": -0.09, "C6": -0.09, "C8": -0.12, "C10": -0.09, "C12": 0.72, "O13": -1.13}, "work_function_eV": {"clean": 5.21, "with_it": 4.53}, "d_band_centre_of_the_bonded_atoms_when_clean_eV": -1.39, "moment_of_the_cell_μB": {"clean": 106.89, "with_it": 105.02}, "largest_move_of_a_slab_atom_Å": 0.17, "wavenumbers_cm-1": "103i 39 51 62 79 125 130 169 296 333 350 372 396 453 555 561 801 804 806 811 831 884 891 986 992 1039 1044 1105 1240 1329 1337 1395 1408 1852 3077 3135 3140 3147 3157", "structure_Å": "Co1 0.00 0.00 1.83; C2 -0.09 -0.74 3.79; H3 0.33 -1.69 4.10; C4 0.61 0.51 3.76; H5 1.64 0.67 4.06; C6 -0.28 1.50 3.25; H7 -0.05 2.56 3.09; C8 -1.52 0.86 2.94; H9 -2.42 1.35 2.56; C10 -1.40 -0.53 3.28; H11 -2.17 -1.28 3.15; C12 2.16 -1.28 1.77; O13 2.65 -1.58 2.80; Co(s) 1.60 -0.93 0.17; Co(s) 0.40 1.28 -0.02; Co(s) -0.92 -0.99 -0.02"}}, "run_times": ["a search for a fragment's poses with the learned potential PET-MAD (77 atoms): 541 s on 16 vCPUs (Intel Xeon).", "a search for a step's saddles with the learned potential PET-MAD, 2 runs (77 atoms): 1,193 to 1,220 s each on 16 vCPUs (AMD EPYC, Intel Xeon).", "rev-vdW-DF2 search for a saddle and its ends in our DFT code, with the learned potential PET-MAD choosing the steps, 4 runs (77 atoms): 1,043 to 2,845 s each on 16 vCPUs (AMD EPYC, Intel Xeon).", "rev-vdW-DF2 relaxation of a slab in our DFT code (64 atoms): 82 s on 16 vCPUs (Intel Xeon).", "rev-vdW-DF2 single point on a slab in our DFT code, with a search for lower electronic states, 3 runs (64 to 77 atoms): 138 to 294 s each on 16 vCPUs (AMD EPYC, Intel Xeon).", "r²SCAN+rVV10 single point on a slab in our DFT code, with a search for lower electronic states, 2 runs (64 to 77 atoms): 241 to 404 s each on 16 vCPUs (AMD EPYC).", "optB88-vdW single point on a slab in our DFT code, with a search for lower electronic states, 2 runs (64 to 77 atoms): 277 to 670 s each on 16 vCPUs (Intel Xeon).", "RPBE single point on a slab in our DFT code, with a search for lower electronic states, 2 runs (64 to 77 atoms): 124 to 151 s each on 16 vCPUs (AMD EPYC).", "searches for saddles and their ends with a learned potential, and not DFT (77 atoms): 11 s on one shared H100.", "rev-vdW-DF2 force constants of an adsorbate by finite differences in our DFT code, 3 runs (77 atoms): 558 to 1,266 s each on 16 vCPUs (AMD EPYC, Intel Xeon)."]}